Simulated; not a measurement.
{"formula": "TlLa2AgS4", "space_group": "Cmcm", "property": "spin–orbit splittings at the band edges", "method": {"name": "r²SCAN with spin–orbit coupling", "program": "dft", "known_error": "In our tests on 11 semiconductors with no atom heavier than tellurium, r²SCAN's split-off energies were typically 5% under the measured ones (in Carrier and Wei, arXiv:cond-mat/0403409), while its gaps are usually too narrow, and its spin splittings have had only one test against measurement (Sakano et al., arXiv:1205.3005)."}, "notes": ["The bands, and so the gap, were made self-consistent with spin–orbit coupling, with no atom moved.", "The crystal has an inversion, which with time reversal keeps every level twofold, so no band's spins are split.", "Coordinates of k are in the reciprocal axes of the conventional cell.", "The remaining notes are on the crystal's structure and ground state.", "r²SCAN+rVV10 puts Cu's and Ag's filled d levels too high, so such a compound's gap is typically 0.6 to 1.1 eV too narrow, and can close."], "structure": {"cell": {"a": 4.221, "b": 13.866, "c": 14.561}, "sites": [["Tl", "4c", 0, 0.1115, 0.25], ["Ag", "4c", 0, 0.837, 0.25], ["La", "8f", 0, 0.3675, 0.0648], ["S", "4a", 0, 0, 0], ["S", "4c", 0, 0.4418, 0.25], ["S", "8f", 0, 0.2655, 0.607]], "relaxed_in": "r²SCAN+rVV10", "starting_structure": "a calculated one from the Alexandria database"}, "values": {"r²SCAN_gap_without_the_coupling_eV": 1.57, "r²SCAN_gap_with_the_coupling_eV": 1.57, "valence_top_at": "Γ", "conduction_bottom_at": "near k = (0, 1, 0.17)", "valence_spin_splitting_meV": 0, "valence_spin_splitting_coefficient_α_eV_Å": 0, "conduction_spin_splitting_meV": 0, "conduction_spin_splitting_coefficient_α_eV_Å": 0}, "ground_state": {"method": "r²SCAN+rVV10", "program": "dft", "energy_above_hull_meV_per_atom": 29, "magnetic_order": "none"}, "notes_on_the_results": {"notes": ["Without the coupling, neither edge is a threefold level that lies clear of the other bands, so no split-off energy is given."]}, "run_times": {"this_property": ["r²SCAN single point, 2 runs (16 atoms): 8 s (24 k-points) and 16 s (96 k-points) on 4 vCPUs (Intel Xeon).", "r²SCAN single point with band energies (16 atoms, 24 k-points, bands at 60 k-points): 15 s on 16 vCPUs (Intel Xeon).", "r²SCAN single point with band energies (16 atoms, 24 k-points, bands at 10 k-points): 11 s on 4 vCPUs (Intel Xeon).", "r²SCAN+SOC single point with band energies (16 atoms, 24 k-points, with a search for the band edges over many further k-points): 27 s on 16 vCPUs (Intel Xeon).", "Together these used 14 vCPU-minutes."]}}